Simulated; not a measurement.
{"series": "Guests put into the same voids of amorphous Ti₄₇N₃₃O₂₀, in which only the guest changes", "guest": "Au", "host": "amorphous Ti₄₇N₃₃O₂₀", "what": "One extra Au atom, put in turn into each cell's roomiest void and the roomiest that lies 4.5 Å or more from that, and the lowest way that was found out of the place in which it comes to rest. That can be the site of a host atom, which it has pushed away. These are single hops, often uphill or with neighbours moving too, and not a path across the film.", "method": "Plane-wave PAW DFT in our DFT code, in neutral cells at the host's own lattice, with a Gaussian smearing of 0.1 eV and no vibrational terms. r²SCAN relaxed the atoms to about 0.025 eV/Å, and ran climbing-image elastic bands to 0.06, at the one k-point (¼, ¼, ¼) and without the program's default test that a top has only one unstable direction. Its energies are single points with a search for lower electronic states, on a shifted 2×2×2 mesh, with a smooth cutoff centred on 540 eV, and are extrapolated to no smearing. PBEsol and RPBE have the same structures, scaled to the host's volume in that functional, with no relaxation or search of their own, so a very low barrier can come out negative. They start from r²SCAN's state, or for a foreign guest from V to Ni afresh, with a moment on it.", "search": "The learned potential PET-MAD-S 1.6 let the guest fall, up to six times, to any lower state that it found within 2 Å or behind a barrier under 0.3 eV. It then pulled it in up to 16 directions until it rested in a well 2 Å or more away, and relaxed up to six of those paths. r²SCAN ran up to four of the lowest. From r²SCAN's start, another learned potential then made bands to up to 32 points around the guest, and r²SCAN ran up to three of the lowest. Where r²SCAN met a lower start, both searches proposed again from there, for up to six rounds in all. r²SCAN's lowest band from the last start that moves the guest 1.8 Å or more is given, with any that ends in a well preferred.", "definitions": "The solution energy is the cell's with the guest, less the host's and that of an atom of the guest's element. Where the host relaxed to a lower state once the guest was taken out, that state is the reference (host_settled_by_eV). The barrier is the path's top over its start, and the top over the element is the sum of those two. Any settling of the glass along the path counts in its top and end. An element's reference is its crystal, relaxed in each functional: face-centred cubic Au. A rate is (kT/h) exp(−barrier/kT), with that prefactor assumed, for a guest that is already at the start. It ignores the hop back, and so is no rate of diffusion. Neighbours lie within 0.45 Å of the sum of the two covalent radii. Charges and volumes are Bader's, and are null where the program warned of unstable basins at or beside the guest, and for Be, whose charges proved erratic. Moments are Hirshfeld's, and in a host that is otherwise no magnet a small one on the cell alone may be an artefact. atoms_near lists those within 3.6 Å of the guest, by their x, y and z from it in Å. band is at the one k-point, and gives each image's distance of the guest from its start in Å, and its energy in eV. Of the other bands, an unfinished one was usually stopped as too high, so its top is no saddle, and one to no well ends under 0.05 eV below its top. band's_warnings are the program's own codes. estimated_change_at_a_relaxed_volume_eV comes from the pressures and the bulk modulus, and isn't included in any value.", "lab_check": "This missed its check. It rests on three loose measurements of Cu's activation energy, with a mark of 25% on average. The last probably includes the energy of solution, and our mean top over the element is 58% under it. We found no value that we could use for amorphous Ta–N, Ta–Si–N, Ti–Si–N, W–N or a carbide. In 32 scored cases in metallic glasses the same barrier was on average 53% off, and too low in all. So these single hops' barriers and rates shouldn't be taken for those of long-range diffusion. No solution energy was checked.", "known_errors": "Sites differ, so in nitrides and carbides a case's mean solution energy has a standard error of about 0.24 eV (34% of its typical size), and its mean barrier one of 0.23 eV (18%). In other hosts those are 0.16 eV (26%) and 0.18 eV (16%). A missed path leaves a barrier too high, and a missed site leaves a solution energy too high and usually its barrier too low. A settling of the glass that no run exposed counts as binding, and leaves a solution energy too low. The later rounds of the search lowered the first round's top by over 0.1 eV in 161 of 791 voids. In 5% of hops the motion across the top is chiefly the host's, so the barrier of the guest's own step may differ. In 15 cases, a search twice as hard from another seed moved 90 solution energies by a mean of 0.24 eV (31% of their mean size): 22 down and 14 up by over 0.1 eV, and at worst by 2.0. It moved 88 barriers by a mean of 0.29 eV (22% of their mean size): 22 down and 24 up by over 0.1 eV, and at worst by 2.5. It moved those 15 cases' mean barriers by a mean of 0.16 eV (12% of their mean size). Going from the one k-point to the mesh moved 1309 barriers of voids and vacancies by a mean of 0.05 eV (5% of their mean size), and a 3×3×3 mesh then moved 16 voids' barriers by a mean of 0.02 eV (1% of their mean size). VASP's r²SCAN, on the same structures, differed from 23 barriers by a mean of 0.005 eV (0.5% of their mean size). The test of a top's order left 13 voids' barriers unchanged, 12 of them in metallic glasses. Three more, in trial cells of nitrides, gave no comparison, as the repeat found a lower start. No larger cell was tried.", "the_host": {"cells": "3 periodic cells with no surface, chosen from four or five for a low energy and no strong Bragg peak, though so small a cell can be partly ordered or demixed. Learned potentials quenched them from the melt (NEP89, under 1 GPa, at about 400 K/ps; PET-MAD-S 1.6 at about 700 K/ps), with springs to keep hot anions from pairing. The learned PET-MAD-S 1.6 annealed each briefly and kept whichever of 400 or more local disturbances, swaps of unlike atoms among them, lowered it, and r²SCAN relaxed it to about zero stress. Such a glass can still settle further, and a deposited film can be more porous, less pure or crystalline.", "atoms_in_a_cell": {"N": 40, "O": 24, "Ti": 56}, "in_r²SCAN_without_spin": {"density_g_cm3": 4.66, "one_cell's_rough_bulk_modulus_GPa": 180, "states_at_the_Fermi_level_per_eV_and_atom": 0.39, "mean_Bader_charges_e": {"N": -1.72, "O": -1.32, "Ti": 1.79}}}, "over_the_voids": {"solution_energy_eV": {"count": 6, "mean": {"r²SCAN": 1.63, "PBEsol": 1.55, "RPBE": 1.78}, "r²SCAN's_range": [0.61, 2.66], "r²SCAN's_standard_error": 0.3, "methods'_agreement_beyond_0.05_eV": {"on_each_member's_sign": {"agree": 6, "disagree": 0}, "on_each_pair's_order": {"agree": 13, "disagree": 1, "too_close_to_tell": 1}}}, "barrier_eV": {"count": 6, "mean": {"r²SCAN": 1.51, "PBEsol": 1.47, "RPBE": 1.47}, "r²SCAN's_range": [0.35, 2.76], "r²SCAN's_standard_error": 0.33, "methods'_agreement_beyond_0.05_eV": {"on_each_member's_sign": {"agree": 6, "disagree": 0}, "on_each_pair's_order": {"agree": 12, "disagree": 2, "too_close_to_tell": 1}}}, "top_over_the_element_eV": {"count": 6, "mean": {"r²SCAN": 3.14, "PBEsol": 3.02, "RPBE": 3.25}, "r²SCAN's_range": [2.24, 4.21], "r²SCAN's_standard_error": 0.28, "methods'_agreement_beyond_0.05_eV": {"on_each_member's_sign": {"agree": 6, "disagree": 0}, "on_each_pair's_order": {"agree": 11, "disagree": 3, "too_close_to_tell": 1}}}}, "voids": [{"cell": 1, "solution_energy_eV": {"r²SCAN": 1.51, "PBEsol": 1.36, "RPBE": 1.58}, "barrier_eV": {"r²SCAN": 1.75, "PBEsol": 1.69, "RPBE": 1.71}, "top_over_the_element_eV": {"r²SCAN": 3.26, "PBEsol": 3.05, "RPBE": 3.29}, "end_over_start_eV": {"r²SCAN": 1.4, "PBEsol": 1.2, "RPBE": 1.28}, "log10_of_the_hop's_rate_per_s": {"100 °C": {"r²SCAN": -10.7, "PBEsol": -10.0, "RPBE": -10.3, "spread": 0.7}, "400 °C": {"r²SCAN": 0.1, "PBEsol": 0.5, "RPBE": 0.3, "spread": 0.4}}, "in_r²SCAN": {"start's_distance_from_the_void_Å": 1.2, "at_the_start": {"neighbours": {"N": {"count": 1, "shortest_Å": 2.31, "mean_Å": 2.31}, "Ti": {"count": 7, "shortest_Å": 2.68, "mean_Å": 2.95}}, "charge_e": -0.65, "volume_Å³": 23.9, "moment_μB": 0.0, "cell's_moment_μB": 1.9, "atoms_near": "N -1.53 -0.01 1.73; Ti -1.01 -1.04 -2.26; Ti -0.50 2.66 -0.38; Ti 1.60 0.56 -2.18; O 1.33 0.76 2.29; O -1.45 1.55 -1.79; Ti -0.12 -0.41 2.93; N -0.70 -2.73 -1.13; Ti 2.86 0.50 1.12; N 1.62 -1.40 -2.32; Ti -2.92 1.01 0.69; Ti -0.31 -3.06 0.90; N 3.05 0.75 -0.80; N 0.67 -2.13 2.40; N 1.00 2.55 -1.96; N -2.94 -0.96 -1.63"}, "host_atoms_displaced_over_1_Å_at_the_start": {"O": 1}, "rise_in_the_cell's_pressure_on_insertion_GPa": 1.74, "estimated_change_at_a_relaxed_volume_eV": {"solution_energy": -0.07, "barrier": -0.03}, "at_the_top": {"neighbours": {"N": {"count": 1, "shortest_Å": 2.03, "mean_Å": 2.03}, "Ti": {"count": 5, "shortest_Å": 2.42, "mean_Å": 2.79}}, "charge_e": -0.56, "volume_Å³": 24.2, "moment_μB": 0.0, "cell's_moment_μB": 1.4, "atoms_near": "N -0.75 -1.77 0.65; Ti -0.05 1.89 -1.51; O 1.90 -0.13 1.64; Ti 0.41 -1.44 2.18; O -0.23 0.14 -2.64; Ti -2.70 0.29 -0.40; Ti 1.60 1.82 1.43; N -2.05 1.95 -1.33; N -0.21 2.69 1.61; Ti 3.31 -0.27 0.34; Ti -1.99 2.68 0.83; Ti -0.63 -1.78 -2.99"}, "moving_most_across_the_top": "N, 3.1 Å from the guest", "at_the_end": {"neighbours": {"N": {"count": 1, "shortest_Å": 2.12, "mean_Å": 2.12}, "Ti": {"count": 6, "shortest_Å": 2.51, "mean_Å": 2.78}}, "charge_e": -0.49, "volume_Å³": 22.1, "moment_μB": 0.0, "cell's_moment_μB": 1.5}, "jump_Å": 2.16, "neighbours_left_behind": 4, "other_atoms_that_moved_over_1_Å": ["O 1.9", "N 1.3", "N 1.2"], "band": [[0.0, 0.0], [0.2, 0.3], [0.4, 0.45], [0.5, 1.17], [0.9, 1.61], [1.2, 1.79], [1.6, 1.72], [1.8, 1.71], [2.0, 1.54], [2.2, 1.47]], "other_bands'_tops_eV": ["1.97", "2.77 (unfinished)", "2.06 (unfinished)"], "moved_with_spin": false, "rise_in_the_cell's_pressure_from_start_to_top_GPa": 0.37}}, {"cell": 1, "took_the_site_of_a_host_atom": "N", "solution_energy_eV": {"r²SCAN": 1.59, "PBEsol": 1.53, "RPBE": 1.46}, "barrier_eV": {"r²SCAN": 1.59, "PBEsol": 1.16, "RPBE": 1.96}, "top_over_the_element_eV": {"r²SCAN": 3.19, "PBEsol": 2.68, "RPBE": 3.43}, "end_over_start_eV": {"r²SCAN": 1.38, "PBEsol": 0.94, "RPBE": 1.76}, "log10_of_the_hop's_rate_per_s": {"100 °C": {"r²SCAN": -8.6, "PBEsol": -2.7, "RPBE": -13.6, "spread": 10.9}, "400 °C": {"r²SCAN": 1.2, "PBEsol": 4.5, "RPBE": -1.6, "spread": 6.1}}, "in_r²SCAN": {"start's_distance_from_the_void_Å": 2.4, "at_the_start": {"neighbours": {"Ti": {"count": 9, "shortest_Å": 2.68, "mean_Å": 2.96}}, "charge_e": -0.84, "volume_Å³": 24.0, "moment_μB": 0.0, "cell's_moment_μB": 1.3, "atoms_near": "N 2.05 0.22 -1.58; Ti 0.63 -0.29 2.59; Ti 2.68 -0.10 0.21; Ti -2.38 0.91 -1.07; O -2.11 1.75 0.75; Ti 0.68 -0.25 -2.78; N -0.43 -2.79 -0.50; Ti 1.31 2.23 1.41; Ti -1.77 -1.77 -1.57; N -2.89 -0.86 -0.26; N -1.40 -0.09 -2.68; O -1.38 -0.44 2.70; Ti 1.72 2.18 -1.34; O 2.43 -2.07 0.00; Ti -2.88 0.07 1.51; O 0.08 1.62 2.82; O 1.02 -2.15 2.37; Ti 0.99 -3.16 0.63; N 0.53 3.35 -0.01; N 0.51 1.92 -2.84"}, "host_atoms_displaced_over_1_Å_at_the_start": {"N": 1, "Ti": 1}, "rise_in_the_cell's_pressure_on_insertion_GPa": 3.11, "estimated_change_at_a_relaxed_volume_eV": {"solution_energy": -0.22, "barrier": 0.2}, "at_the_top": {"neighbours": {"N": {"count": 2, "shortest_Å": 2.12, "mean_Å": 2.12}, "Ti": {"count": 6, "shortest_Å": 2.76, "mean_Å": 3.04}}, "charge_e": -0.12, "volume_Å³": 25.7, "moment_μB": 0.0, "cell's_moment_μB": 1.2, "atoms_near": "N -1.96 0.80 -0.15; N 1.10 -1.53 -0.98; Ti -1.47 1.54 1.76; Ti 0.17 -1.07 -2.66; Ti -0.12 -2.89 -0.20; O 0.08 0.93 2.78; Ti 2.41 -1.80 0.40; N 0.19 1.02 -3.01; O -0.48 3.09 0.93; Ti 2.00 0.98 2.48; Ti -1.81 2.77 -0.50; N -2.26 -0.27 2.47; N 1.07 -2.84 1.47; O -2.00 -2.80 -0.12; O 2.54 -0.83 2.22; N -2.05 -0.63 -2.87"}, "moving_most_across_the_top": "the guest", "at_the_end": {"neighbours": {"N": {"count": 2, "shortest_Å": 2.0, "mean_Å": 2.03}, "Ti": {"count": 6, "shortest_Å": 2.72, "mean_Å": 3.09}}, "charge_e": 0.14, "volume_Å³": 24.7, "moment_μB": 0.0, "cell's_moment_μB": 1.4}, "jump_Å": 2.25, "neighbours_left_behind": 5, "other_atoms_that_moved_over_1_Å": ["Ti 1.6", "O 1.6", "O 1.5", "Ti 1.3", "Ti 1.3", "N 1.2", "Ti 1.1"], "band": [[0.0, 0.0], [0.2, 0.59], [0.5, 0.29], [0.5, 0.19], [0.3, 0.35], [0.2, 0.92], [0.2, 0.47], [0.2, 0.88], [0.6, 0.94], [1.9, 1.53], [2.2, 1.36]], "other_bands'_tops_eV": ["2.74", "2.90 (unfinished)", "4.44 (unfinished)", "4.44 (unfinished)"], "moved_with_spin": false, "rise_in_the_cell's_pressure_from_start_to_top_GPa": -2.36}}, {"cell": 2, "solution_energy_eV": {"r²SCAN": 2.26, "PBEsol": 2.26, "RPBE": 2.46}, "barrier_eV": {"r²SCAN": 0.35, "PBEsol": 0.4, "RPBE": 0.31}, "top_over_the_element_eV": {"r²SCAN": 2.61, "PBEsol": 2.66, "RPBE": 2.78}, "end_over_start_eV": {"r²SCAN": 0.18, "PBEsol": 0.07, "RPBE": 0.21}, "log10_of_the_hop's_rate_per_s": {"100 °C": {"r²SCAN": 8.2, "PBEsol": 7.5, "RPBE": 8.6, "spread": 1.1}, "400 °C": {"r²SCAN": 10.5, "PBEsol": 10.1, "RPBE": 10.8, "spread": 0.7}}, "in_r²SCAN": {"start's_distance_from_the_void_Å": 2.6, "at_the_start": {"neighbours": {"O": {"count": 1, "shortest_Å": 2.38, "mean_Å": 2.38}, "Ti": {"count": 8, "shortest_Å": 2.44, "mean_Å": 2.89}}, "charge_e": -0.81, "volume_Å³": 23.8, "moment_μB": 0.0, "cell's_moment_μB": 0.3, "atoms_near": "O 0.56 -2.25 0.52; Ti -0.83 2.20 -0.65; Ti -2.14 -1.63 0.41; O 1.41 -1.38 -1.94; Ti -1.33 0.66 2.42; Ti 0.86 0.42 -2.75; Ti 2.42 -1.62 -0.10; N 0.68 0.53 2.80; Ti 0.55 -1.56 2.45; O -1.41 -2.24 -1.32; Ti 2.37 0.48 1.78; O -1.85 2.13 1.23; O 3.05 0.45 -0.09; N -1.55 -1.36 2.31; N 0.39 3.06 0.61; O 1.43 2.21 -1.95; Ti 0.33 -2.98 -1.47; O -0.88 1.42 -2.96; Ti -3.24 1.00 0.41"}, "host_atoms_displaced_over_1_Å_at_the_start": {"O": 1}, "rise_in_the_cell's_pressure_on_insertion_GPa": 1.73, "estimated_change_at_a_relaxed_volume_eV": {"solution_energy": -0.07, "barrier": -0.05}, "at_the_top": {"neighbours": {"O": {"count": 1, "shortest_Å": 2.44, "mean_Å": 2.44}, "Ti": {"count": 6, "shortest_Å": 2.43, "mean_Å": 2.84}}, "charge_e": -0.7, "volume_Å³": 24.8, "moment_μB": 0.0, "cell's_moment_μB": 0.9, "atoms_near": "Ti 0.06 2.42 0.19; O -0.73 -2.31 -0.32; Ti -1.59 -1.55 1.28; Ti 1.53 0.55 -2.13; O 1.36 -1.95 1.28; O 2.17 -1.18 -1.18; Ti -2.47 1.16 1.09; O -0.18 1.62 -2.53; Ti 1.09 -2.79 -0.68; O 1.92 2.20 -1.08; N -2.07 2.30 -0.42; O -1.07 2.25 1.97; N -3.16 -0.59 0.53; Ti -0.62 0.79 3.21; N -0.86 -1.21 3.07; Ti 3.21 -1.49 0.64"}, "moving_most_across_the_top": "the guest", "at_the_end": {"neighbours": {"Ti": {"count": 7, "shortest_Å": 2.61, "mean_Å": 2.86}}, "charge_e": -0.94, "volume_Å³": 25.7, "moment_μB": 0.0, "cell's_moment_μB": 0.3}, "jump_Å": 1.97, "neighbours_left_behind": 5, "other_atoms_that_moved_over_1_Å": [], "band": [[0.0, 0.0], [0.2, 0.09], [0.6, 0.25], [1.1, 0.34], [1.3, 0.32], [1.7, 0.23], [2.0, 0.16]], "other_bands'_tops_eV": ["0.34", "1.27 (unfinished)", "1.45 (unfinished)", "1.51 (unfinished)"], "moved_with_spin": false, "rise_in_the_cell's_pressure_from_start_to_top_GPa": 0.52}}, {"cell": 2, "doubts": ["Some of these results are doubtful; see the notes after them."], "solution_energy_eV": {"r²SCAN": 1.18, "PBEsol": 1.1, "RPBE": 1.5}, "barrier_eV": {"r²SCAN": 1.06, "PBEsol": 1.11, "RPBE": 1.0}, "top_over_the_element_eV": {"r²SCAN": 2.24, "PBEsol": 2.21, "RPBE": 2.49}, "end_over_start_eV": {"r²SCAN": 0.72, "PBEsol": 0.86, "RPBE": 0.77}, "log10_of_the_hop's_rate_per_s": {"100 °C": {"r²SCAN": -1.4, "PBEsol": -2.1, "RPBE": -0.6, "spread": 1.5}, "400 °C": {"r²SCAN": 5.2, "PBEsol": 4.8, "RPBE": 5.7, "spread": 0.9}}, "in_r²SCAN": {"start's_distance_from_the_void_Å": 1.1, "at_the_start": {"neighbours": {"Ti": {"count": 8, "shortest_Å": 2.49, "mean_Å": 2.95}}, "charge_e": -0.7, "volume_Å³": 24.1, "moment_μB": 0.0, "cell's_moment_μB": 1.0, "atoms_near": "O 1.61 -1.83 0.44; Ti 1.93 -0.85 -1.32; Ti -2.52 -0.15 -0.07; N -1.85 1.04 1.41; N 2.38 0.94 -0.19; Ti -1.04 2.49 0.22; O 1.09 0.28 2.64; Ti -0.61 -1.74 -2.23; Ti -0.63 1.11 2.90; N -2.44 1.70 -1.16; Ti 1.81 1.88 -1.87; Ti -1.30 1.05 -2.78; O 0.58 3.11 -0.83; Ti 2.77 0.76 1.69; O -2.41 -0.81 -2.17; O -2.85 -1.69 1.11; O -0.04 2.93 1.98; O -0.15 -3.36 -1.21"}, "host_atoms_displaced_over_1_Å_at_the_start": {"N": 1, "O": 1}, "rise_in_the_cell's_pressure_on_insertion_GPa": 0.97, "estimated_change_at_a_relaxed_volume_eV": {"solution_energy": -0.02, "barrier": -0.03}, "at_the_top": {"neighbours": {"Ti": {"count": 6, "shortest_Å": 2.54, "mean_Å": 2.81}}, "charge_e": -0.93, "volume_Å³": 25.1, "moment_μB": 0.0, "cell's_moment_μB": 0.1, "atoms_near": "O -2.19 1.02 0.57; Ti 1.77 -1.78 -0.44; Ti -1.51 1.73 -1.16; O -0.24 -2.63 0.15; O 2.65 0.07 -0.43; Ti 1.50 0.23 2.33; N -0.59 2.81 0.25; Ti -0.23 -2.04 2.10; Ti 0.21 -0.15 -2.97; Ti -1.96 0.28 2.33; O 0.75 -1.95 -2.27; N -0.27 1.31 2.91; O 2.02 2.03 1.69; Ti -2.69 -2.10 0.04; N -2.24 -1.72 1.94; Ti 0.34 2.90 1.88; Ti 2.61 0.93 -2.14"}, "moving_most_across_the_top": "O, 2.5 Å from the guest", "at_the_end": {"neighbours": {"Ti": {"count": 7, "shortest_Å": 2.49, "mean_Å": 2.85}}, "charge_e": -1.02, "volume_Å³": 25.9, "moment_μB": 0.0, "cell's_moment_μB": 0.3}, "jump_Å": 2.48, "neighbours_left_behind": 6, "other_atoms_that_moved_over_1_Å": ["O 1.9"], "band": [[0.0, 0.0], [0.5, 0.11], [1.0, 0.08], [1.4, 0.28], [2.0, 0.64], [2.1, 0.97], [2.2, 1.09], [2.2, 0.88], [2.5, 0.75]], "other_bands'_tops_eV": ["3.89", "5.69 (unfinished)"], "moved_with_spin": false, "rise_in_the_cell's_pressure_from_start_to_top_GPa": 0.51}, "notes_on_the_results": {"doubts": ["The motion across the top is chiefly that of other atoms, so the barrier of the hopping atom's own step may differ."]}}, {"cell": 3, "solution_energy_eV": {"r²SCAN": 0.61, "PBEsol": 0.53, "RPBE": 0.72}, "barrier_eV": {"r²SCAN": 2.76, "PBEsol": 2.9, "RPBE": 2.5}, "top_over_the_element_eV": {"r²SCAN": 3.37, "PBEsol": 3.42, "RPBE": 3.22}, "end_over_start_eV": {"r²SCAN": 2.52, "PBEsol": 2.67, "RPBE": 2.33}, "log10_of_the_hop's_rate_per_s": {"100 °C": {"r²SCAN": -24.4, "PBEsol": -26.3, "RPBE": -20.9, "spread": 5.4}, "400 °C": {"r²SCAN": -7.5, "PBEsol": -8.6, "RPBE": -5.6, "spread": 3.0}}, "in_r²SCAN": {"start's_distance_from_the_void_Å": 0.9, "at_the_start": {"neighbours": {"Ti": {"count": 6, "shortest_Å": 2.53, "mean_Å": 2.74}}, "charge_e": -1.13, "volume_Å³": 26.3, "moment_μB": 0.0, "cell's_moment_μB": 0.2, "atoms_near": "Ti 2.24 0.49 -1.07; Ti 0.01 2.58 -0.84; Ti -0.29 -1.97 1.90; O -2.69 0.50 0.25; O -0.16 1.39 -2.39; Ti 1.51 0.62 2.25; N 0.99 -2.56 0.56; Ti -1.70 1.69 1.48; Ti -0.63 -2.68 -0.80; O -1.87 -2.09 0.75; O -0.15 1.92 2.85; N 0.73 -0.90 3.28; N -2.14 0.10 2.78; N -1.81 3.06 -0.33; N 3.38 -1.18 -0.30"}, "host_atoms_displaced_over_1_Å_at_the_start": {"O": 6}, "rise_in_the_cell's_pressure_on_insertion_GPa": 2.24, "estimated_change_at_a_relaxed_volume_eV": {"solution_energy": -0.11, "barrier": -0.18}, "at_the_top": {"neighbours": {"O": {"count": 1, "shortest_Å": 2.24, "mean_Å": 2.24}, "Ti": {"count": 6, "shortest_Å": 2.46, "mean_Å": 2.78}}, "charge_e": -0.92, "volume_Å³": 25.0, "moment_μB": 0.0, "atoms_near": "O -1.60 -0.01 -1.57; Ti -0.06 2.46 0.08; Ti 1.11 -2.25 0.28; Ti -1.96 -1.65 -0.61; Ti 0.92 0.15 2.46; O 1.48 1.82 1.50; O -0.42 -2.63 -1.00; Ti 2.98 0.45 0.49; N 2.33 -1.23 1.55; O 0.24 -1.54 2.97; Ti -1.71 1.56 -2.46; N -0.23 2.87 -1.88; O 1.51 0.34 -3.12; N -1.63 2.76 1.36; Ti -2.29 1.07 2.51; N -2.13 -2.65 1.17"}, "moving_most_across_the_top": "the guest", "at_the_end": {"neighbours": {"O": {"count": 1, "shortest_Å": 2.36, "mean_Å": 2.36}, "Ti": {"count": 6, "shortest_Å": 2.53, "mean_Å": 2.75}}, "charge_e": -0.74, "volume_Å³": 22.9, "moment_μB": 0.0}, "jump_Å": 2.95, "neighbours_left_behind": 4, "other_atoms_that_moved_over_1_Å": ["N 2.6", "Ti 1.2", "O 1.2"], "band": [[0.0, 0.0], [0.1, 0.38], [0.1, 0.61], [0.1, 0.09], [0.0, 0.31], [0.0, 0.6], [0.4, 1.22], [0.6, 1.43], [1.1, 2.11], [2.1, 2.72], [3.0, 2.47]], "other_bands'_tops_eV": ["2.84 (unfinished)", "4.39 (unfinished)"], "moved_with_spin": false, "rise_in_the_cell's_pressure_from_start_to_top_GPa": 1.41}}, {"cell": 3, "solution_energy_eV": {"r²SCAN": 2.66, "PBEsol": 2.55, "RPBE": 2.96}, "barrier_eV": {"r²SCAN": 1.55, "PBEsol": 1.56, "RPBE": 1.34}, "top_over_the_element_eV": {"r²SCAN": 4.21, "PBEsol": 4.1, "RPBE": 4.3}, "end_over_start_eV": {"r²SCAN": 1.41, "PBEsol": 1.43, "RPBE": 1.22}, "log10_of_the_hop's_rate_per_s": {"100 °C": {"r²SCAN": -8.1, "PBEsol": -8.1, "RPBE": -5.2, "spread": 2.9}, "400 °C": {"r²SCAN": 1.5, "PBEsol": 1.5, "RPBE": 3.1, "spread": 1.6}}, "in_r²SCAN": {"start's_distance_from_the_void_Å": 0.3, "at_the_start": {"neighbours": {"N": {"count": 2, "shortest_Å": 2.32, "mean_Å": 2.42}, "Ti": {"count": 9, "shortest_Å": 2.5, "mean_Å": 2.9}}, "charge_e": -0.56, "volume_Å³": 19.7, "moment_μB": 0.0, "cell's_moment_μB": 0.7, "atoms_near": "N -0.69 -1.53 -1.60; Ti 1.01 1.78 1.43; N 1.13 -2.23 0.19; Ti 2.46 -0.51 0.17; Ti -1.01 0.35 -2.28; O -2.27 1.02 -0.76; N 1.03 -0.19 2.39; Ti -1.19 -0.22 2.40; O 0.21 2.04 -1.93; Ti -2.54 -1.07 -0.56; N -1.12 1.75 2.22; Ti -1.18 2.77 -0.68; N 2.62 1.62 0.17; Ti 1.38 -2.02 -2.04; N -2.96 -0.45 1.40; Ti 0.99 -2.27 2.32; Ti -0.51 -3.32 -0.54; N 2.89 -0.47 -1.75; N 0.34 3.40 0.41; O -1.01 -2.25 2.57"}, "host_atoms_displaced_over_1_Å_at_the_start": {}, "rise_in_the_cell's_pressure_on_insertion_GPa": 1.21, "estimated_change_at_a_relaxed_volume_eV": {"solution_energy": -0.03, "barrier": -0.08}, "at_the_top": {"neighbours": {"N": {"count": 1, "shortest_Å": 2.19, "mean_Å": 2.19}, "O": {"count": 1, "shortest_Å": 2.45, "mean_Å": 2.45}, "Ti": {"count": 7, "shortest_Å": 2.51, "mean_Å": 2.74}}, "charge_e": -0.77, "volume_Å³": 22.0, "moment_μB": 0.0, "atoms_near": "N 1.87 -1.12 0.17; O -1.85 1.58 -0.23; Ti -2.44 -0.37 -0.46; Ti -0.03 -2.63 -0.13; Ti -0.68 1.82 -1.79; Ti 0.92 -1.25 2.20; O 1.71 0.75 -1.96; N 1.31 0.97 2.25; Ti 2.59 0.73 0.79; Ti 0.49 2.71 0.95; O -1.80 0.05 -2.34; Ti 2.10 -1.15 -1.83; N -2.11 -2.17 0.53; N 0.67 -2.50 -2.15; Ti -0.89 -1.46 -3.13; N -0.26 -2.90 2.06; Ti -0.36 1.10 3.40"}, "moving_most_across_the_top": "the guest", "at_the_end": {"neighbours": {"N": {"count": 1, "shortest_Å": 2.14, "mean_Å": 2.14}, "O": {"count": 1, "shortest_Å": 2.42, "mean_Å": 2.42}, "Ti": {"count": 8, "shortest_Å": 2.5, "mean_Å": 2.79}}, "charge_e": -0.77, "volume_Å³": 21.5, "moment_μB": 0.0}, "jump_Å": 3.07, "neighbours_left_behind": 8, "other_atoms_that_moved_over_1_Å": ["O 1.0"], "band": [[0.0, 0.0], [0.1, 0.05], [0.4, 0.28], [0.8, 0.82], [1.3, 0.91], [1.6, 0.78], [1.9, 0.93], [2.2, 1.49], [2.5, 1.65], [2.8, 1.56], [3.1, 1.52]], "other_bands'_tops_eV": ["1.88", "1.88", "1.88", "2.26 (unfinished)"], "moved_with_spin": false, "rise_in_the_cell's_pressure_from_start_to_top_GPa": 1.09}}], "run_times": ["a search for paths on the learned potential PET-MAD-S 1.6 (121 atoms): 4,831 s on 16 vCPUs (AMD EPYC).", "r²SCAN relaxations and elastic bands in our DFT code, for a guest in a void, 15 runs (121 atoms): 27 to 88 s each on one H100.", "searches for saddles and their ends with a learned potential, and not DFT, 7 runs (121 atoms): 41 to 126 s each on one shared H100.", "searches for lower electronic states, and single points in r²SCAN, PBEsol and RPBE, in our DFT code, 7 runs (120 to 121 atoms): 69 to 291 s each on one H100.", "a search for paths on the learned potential PET-MAD-S 1.6, 2 runs (121 atoms): 2,430 to 3,108 s each on 4 vCPUs (AMD EPYC).", "r²SCAN relaxation of an element's crystal in our DFT code (1 atoms): 17 s on 8 vCPUs (Intel Xeon).", "PBEsol relaxation of an element's crystal in our DFT code (1 atoms): 13 s on 8 vCPUs (Intel Xeon).", "RPBE relaxation of an element's crystal in our DFT code (1 atoms): 12 s on 8 vCPUs (Intel Xeon).", "searches for lower electronic states, and single points in r²SCAN, PBEsol and RPBE, in our DFT code, 3 runs (120 atoms): 40 to 101 s each on one H200."]}